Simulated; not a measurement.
{"series": "A molecule breaks one of a surface atom's bonds (the etchant: HF; the surface: α-cristobalite SiO₂(101) with 4.9 single silanols per nm²; the site: 1; the bond: to *O (a back bond); the atom's end groups: F; the atom's bonds to the solid: 3; the reacting element: Ti)", "what_changes": "the proton's relay", "about": "These values are gathered from the members' own records, and the series may have further members that aren't given here. A pair of members is compared in the methods that have both. The methods disagree on it if two put it in opposite orders, each by more than any stated margin, and it's otherwise too close to tell if one is within that margin. Signs are counted likewise. A percentage is null where the mean size is within the margin. Agreement between methods doesn't show that they're right.", "quantities": [{"quantity": "the barrier from the lowest earlier minimum on the surface to the saddle, in eV", "methods_and_checks": ["Plane-wave PAW DFT on slabs in VASP 6.6.1, with no zero-point terms. A learned potential proposed the structures, r²SCAN+rVV10 converged them, and any other method is a single point on those. Where 17 saddles from the same search were set against experiments, mostly for small molecules on silicon and metals, r²SCAN+rVV10's energy from the gas was off by 0.38 eV on average (70% of their mean size), and too low in 16. Against seven measured activation energies of eliminations from silanes, halodisilanes and germanes in the gas, r²SCAN+rVV10 with zero-point terms was off by 0.18 eV on average (8%), and missed our mark on the changes between like reactions (0.28 eV off, or about 100% of their mean size). On those molecules ωB97M-V (7%) and CCSD(T) (5%) met our marks. The highest step of one atom's removal didn't predict the measured activation energies of eight whole etches of Si and SiO₂, and missed our mark. Three of those, all by halogens or their atoms, had a stage for which no path to a stable product was found, and the other five were off by 0.8 eV on average (about 80%). These checks, and any counts of repeated searches, are from calculations in our DFT code, another code. The quickest 26 of 28 steps that were searched afresh in both codes had the same sort of outcome, though in one a search found only a part of the path. Their r²SCAN+rVV10 barriers and other energies differed by a mean 0.018 eV (under 2%), and by at most 0.05 eV but for two reaction energies (0.13 and 0.28 eV), whose searches probably found different products. The other 2 weren't compared. RPBE has no dispersion term, so can put a state that dispersion binds, as it does a large adsorbed molecule, far too high. The methods' agreement is therefore also counted without it. A value “on a cluster” is a hybrid's on the slab, corrected to the named method on a cluster that is cut from it, and so isn't independent of that hybrid's."], "members": [{"member": "H₂O", "note": "The bond may stay as a dative one, so this is an addition across it.", "r²SCAN+rVV10": 0.2, "CCSD(T) on a cluster": 0.28, "HSE06-D3(BJ)": 0.25, "rev-vdW-DF2": 0.19, "RPBE": 0.26, "ωB97M-V on a cluster": 0.26}, {"member": "none", "note": "It counts from an adsorbed form off the path, and 0.27 eV of it in r²SCAN+rVV10 is only the rise from there to the path's start. The bond may stay as a dative one, so this is an addition across it.", "r²SCAN+rVV10": 0.49, "CCSD(T) on a cluster": 0.65, "HSE06-D3(BJ)": 0.61, "rev-vdW-DF2": 0.52, "RPBE": 0.66, "ωB97M-V on a cluster": 0.62}], "agreement": {"margin": 0.03, "all methods but CCSD(T) on a cluster and RPBE and ωB97M-V on a cluster": {"on_each_member's_sign": {"agree": 2, "disagree": 0}, "on_each_pair's_order": {"agree": 1, "disagree": 0}}, "all methods": {"on_each_member's_sign": {"agree": 2, "disagree": 0}, "on_each_pair's_order": {"agree": 1, "disagree": 0}}, "HSE06-D3(BJ) against r²SCAN+rVV10": {"on_each_member's_sign": {"agree": 2, "disagree": 0}, "on_each_pair's_order": {"agree": 1, "disagree": 0}, "mean_difference": 0.085, "mean_absolute_difference_as_percent_of_the_mean_size": 24.6, "mean_absolute_difference_in_changes_between_members_as_percent_of_their_mean_size": 24.1}, "rev-vdW-DF2 against r²SCAN+rVV10": {"on_each_member's_sign": {"agree": 2, "disagree": 0}, "on_each_pair's_order": {"agree": 1, "disagree": 0}, "mean_difference": 0.01, "mean_absolute_difference_as_percent_of_the_mean_size": 5.8, "mean_absolute_difference_in_changes_between_members_as_percent_of_their_mean_size": 13.8}, "CCSD(T) on a cluster against r²SCAN+rVV10": {"on_each_member's_sign": {"agree": 2, "disagree": 0}, "on_each_pair's_order": {"agree": 1, "disagree": 0}, "mean_difference": 0.12, "mean_absolute_difference_as_percent_of_the_mean_size": 34.8, "mean_absolute_difference_in_changes_between_members_as_percent_of_their_mean_size": 27.6}, "RPBE against r²SCAN+rVV10": {"on_each_member's_sign": {"agree": 2, "disagree": 0}, "on_each_pair's_order": {"agree": 1, "disagree": 0}, "mean_difference": 0.115, "mean_absolute_difference_as_percent_of_the_mean_size": 33.3, "mean_absolute_difference_in_changes_between_members_as_percent_of_their_mean_size": 37.9}, "ωB97M-V on a cluster against r²SCAN+rVV10": {"on_each_member's_sign": {"agree": 2, "disagree": 0}, "on_each_pair's_order": {"agree": 1, "disagree": 0}, "mean_difference": 0.095, "mean_absolute_difference_as_percent_of_the_mean_size": 27.5, "mean_absolute_difference_in_changes_between_members_as_percent_of_their_mean_size": 24.1}}}, {"quantity": "the largest rise on the whole way from the reactants to the products, any desorption included, in eV", "methods_and_checks": ["Plane-wave PAW DFT on slabs in VASP 6.6.1, with no zero-point terms. A learned potential proposed the structures, r²SCAN+rVV10 converged them, and any other method is a single point on those. Where 17 saddles from the same search were set against experiments, mostly for small molecules on silicon and metals, r²SCAN+rVV10's energy from the gas was off by 0.38 eV on average (70% of their mean size), and too low in 16. Against seven measured activation energies of eliminations from silanes, halodisilanes and germanes in the gas, r²SCAN+rVV10 with zero-point terms was off by 0.18 eV on average (8%), and missed our mark on the changes between like reactions (0.28 eV off, or about 100% of their mean size). On those molecules ωB97M-V (7%) and CCSD(T) (5%) met our marks. The highest step of one atom's removal didn't predict the measured activation energies of eight whole etches of Si and SiO₂, and missed our mark. Three of those, all by halogens or their atoms, had a stage for which no path to a stable product was found, and the other five were off by 0.8 eV on average (about 80%). These checks, and any counts of repeated searches, are from calculations in our DFT code, another code. The quickest 26 of 28 steps that were searched afresh in both codes had the same sort of outcome, though in one a search found only a part of the path. Their r²SCAN+rVV10 barriers and other energies differed by a mean 0.018 eV (under 2%), and by at most 0.05 eV but for two reaction energies (0.13 and 0.28 eV), whose searches probably found different products. The other 2 weren't compared. RPBE has no dispersion term, so can put a state that dispersion binds, as it does a large adsorbed molecule, far too high. The methods' agreement is therefore also counted without it. A value “on a cluster” is a hybrid's on the slab, corrected to the named method on a cluster that is cut from it, and so isn't independent of that hybrid's."], "members": [{"member": "H₂O", "note": "The bond may stay as a dative one, so this is an addition across it. It includes the relay's own desorption. In r²SCAN+rVV10 its surface after the step lies 0.27 eV above the lowest product found, so a better way to the gas may need up to that much less.", "r²SCAN+rVV10": 0.89, "CCSD(T) on a cluster": 0.84, "HSE06-D3(BJ)": 0.87, "rev-vdW-DF2": 0.89, "RPBE": 0.55, "ωB97M-V on a cluster": 0.82}, {"member": "none", "note": "It counts from an adsorbed form off the path, and 0.27 eV of it in r²SCAN+rVV10 is only the rise from there to the path's start. The bond may stay as a dative one, so this is an addition across it.", "r²SCAN+rVV10": 0.49, "CCSD(T) on a cluster": 0.65, "HSE06-D3(BJ)": 0.61, "rev-vdW-DF2": 0.52, "RPBE": 0.66, "ωB97M-V on a cluster": 0.62}], "agreement": {"margin": 0.03, "all methods but CCSD(T) on a cluster and RPBE and ωB97M-V on a cluster": {"on_each_member's_sign": {"agree": 2, "disagree": 0}, "on_each_pair's_order": {"agree": 1, "disagree": 0}}, "all methods": {"on_each_member's_sign": {"agree": 2, "disagree": 0}, "on_each_pair's_order": {"agree": 0, "disagree": 1}}, "HSE06-D3(BJ) against r²SCAN+rVV10": {"on_each_member's_sign": {"agree": 2, "disagree": 0}, "on_each_pair's_order": {"agree": 1, "disagree": 0}, "mean_difference": 0.05, "mean_absolute_difference_as_percent_of_the_mean_size": 10.1, "mean_absolute_difference_in_changes_between_members_as_percent_of_their_mean_size": 35.0}, "rev-vdW-DF2 against r²SCAN+rVV10": {"on_each_member's_sign": {"agree": 2, "disagree": 0}, "on_each_pair's_order": {"agree": 1, "disagree": 0}, "mean_difference": 0.015, "mean_absolute_difference_as_percent_of_the_mean_size": 2.2, "mean_absolute_difference_in_changes_between_members_as_percent_of_their_mean_size": 7.5}, "CCSD(T) on a cluster against r²SCAN+rVV10": {"on_each_member's_sign": {"agree": 2, "disagree": 0}, "on_each_pair's_order": {"agree": 1, "disagree": 0}, "mean_difference": 0.055, "mean_absolute_difference_as_percent_of_the_mean_size": 15.2, "mean_absolute_difference_in_changes_between_members_as_percent_of_their_mean_size": 52.5}, "RPBE against r²SCAN+rVV10": {"on_each_member's_sign": {"agree": 2, "disagree": 0}, "on_each_pair's_order": {"agree": 0, "disagree": 1}, "mean_difference": -0.085, "mean_absolute_difference_as_percent_of_the_mean_size": 37.0, "mean_absolute_difference_in_changes_between_members_as_percent_of_their_mean_size": 127.5}, "ωB97M-V on a cluster against r²SCAN+rVV10": {"on_each_member's_sign": {"agree": 2, "disagree": 0}, "on_each_pair's_order": {"agree": 1, "disagree": 0}, "mean_difference": 0.03, "mean_absolute_difference_as_percent_of_the_mean_size": 14.5, "mean_absolute_difference_in_changes_between_members_as_percent_of_their_mean_size": 50.0}}}, {"quantity": "the saddle's energy from the gas, in eV", "methods_and_checks": ["Plane-wave PAW DFT on slabs in VASP 6.6.1, with no zero-point terms. A learned potential proposed the structures, r²SCAN+rVV10 converged them, and any other method is a single point on those. Where 17 saddles from the same search were set against experiments, mostly for small molecules on silicon and metals, r²SCAN+rVV10's energy from the gas was off by 0.38 eV on average (70% of their mean size), and too low in 16. Against seven measured activation energies of eliminations from silanes, halodisilanes and germanes in the gas, r²SCAN+rVV10 with zero-point terms was off by 0.18 eV on average (8%), and missed our mark on the changes between like reactions (0.28 eV off, or about 100% of their mean size). On those molecules ωB97M-V (7%) and CCSD(T) (5%) met our marks. The highest step of one atom's removal didn't predict the measured activation energies of eight whole etches of Si and SiO₂, and missed our mark. Three of those, all by halogens or their atoms, had a stage for which no path to a stable product was found, and the other five were off by 0.8 eV on average (about 80%). These checks, and any counts of repeated searches, are from calculations in our DFT code, another code. The quickest 26 of 28 steps that were searched afresh in both codes had the same sort of outcome, though in one a search found only a part of the path. Their r²SCAN+rVV10 barriers and other energies differed by a mean 0.018 eV (under 2%), and by at most 0.05 eV but for two reaction energies (0.13 and 0.28 eV), whose searches probably found different products. The other 2 weren't compared. RPBE has no dispersion term, so can put a state that dispersion binds, as it does a large adsorbed molecule, far too high. The methods' agreement is therefore also counted without it. A value “on a cluster” is a hybrid's on the slab, corrected to the named method on a cluster that is cut from it, and so isn't independent of that hybrid's."], "members": [{"member": "H₂O", "note": "The bond may stay as a dative one, so this is an addition across it.", "r²SCAN+rVV10": -1.43, "CCSD(T) on a cluster": -1.11, "HSE06-D3(BJ)": -1.17, "rev-vdW-DF2": -1.24, "RPBE": -0.45, "ωB97M-V on a cluster": -1.18}, {"member": "none", "note": "The bond may stay as a dative one, so this is an addition across it.", "r²SCAN+rVV10": -0.19, "CCSD(T) on a cluster": 0.04, "HSE06-D3(BJ)": 0.0, "rev-vdW-DF2": -0.09, "RPBE": 0.31, "ωB97M-V on a cluster": 0.01}], "agreement": {"margin": 0.03, "all methods but CCSD(T) on a cluster and RPBE and ωB97M-V on a cluster": {"on_each_member's_sign": {"agree": 1, "disagree": 0, "too_close_to_tell": 1}, "on_each_pair's_order": {"agree": 1, "disagree": 0}}, "all methods": {"on_each_member's_sign": {"agree": 1, "disagree": 1}, "on_each_pair's_order": {"agree": 1, "disagree": 0}}, "HSE06-D3(BJ) against r²SCAN+rVV10": {"on_each_member's_sign": {"agree": 1, "disagree": 0, "too_close_to_tell": 1}, "on_each_pair's_order": {"agree": 1, "disagree": 0}, "mean_difference": 0.225, "mean_absolute_difference_as_percent_of_the_mean_size": 27.8, "mean_absolute_difference_in_changes_between_members_as_percent_of_their_mean_size": 5.6}, "rev-vdW-DF2 against r²SCAN+rVV10": {"on_each_member's_sign": {"agree": 2, "disagree": 0}, "on_each_pair's_order": {"agree": 1, "disagree": 0}, "mean_difference": 0.145, "mean_absolute_difference_as_percent_of_the_mean_size": 17.9, "mean_absolute_difference_in_changes_between_members_as_percent_of_their_mean_size": 7.3}, "CCSD(T) on a cluster against r²SCAN+rVV10": {"on_each_member's_sign": {"agree": 1, "disagree": 1}, "on_each_pair's_order": {"agree": 1, "disagree": 0}, "mean_difference": 0.275, "mean_absolute_difference_as_percent_of_the_mean_size": 34.0, "mean_absolute_difference_in_changes_between_members_as_percent_of_their_mean_size": 7.3}, "RPBE against r²SCAN+rVV10": {"on_each_member's_sign": {"agree": 1, "disagree": 1}, "on_each_pair's_order": {"agree": 1, "disagree": 0}, "mean_difference": 0.74, "mean_absolute_difference_as_percent_of_the_mean_size": 91.4, "mean_absolute_difference_in_changes_between_members_as_percent_of_their_mean_size": 38.7}, "ωB97M-V on a cluster against r²SCAN+rVV10": {"on_each_member's_sign": {"agree": 1, "disagree": 0, "too_close_to_tell": 1}, "on_each_pair's_order": {"agree": 1, "disagree": 0}, "mean_difference": 0.225, "mean_absolute_difference_as_percent_of_the_mean_size": 27.8, "mean_absolute_difference_in_changes_between_members_as_percent_of_their_mean_size": 4.0}}}, {"quantity": "the adsorption energy, in eV", "methods_and_checks": ["Plane-wave PAW DFT on slabs in VASP 6.6.1, with no zero-point terms. A learned potential proposed the structures, r²SCAN+rVV10 converged them, and any other method is a single point on those. Where 17 saddles from the same search were set against experiments, mostly for small molecules on silicon and metals, r²SCAN+rVV10's energy from the gas was off by 0.38 eV on average (70% of their mean size), and too low in 16. Against seven measured activation energies of eliminations from silanes, halodisilanes and germanes in the gas, r²SCAN+rVV10 with zero-point terms was off by 0.18 eV on average (8%), and missed our mark on the changes between like reactions (0.28 eV off, or about 100% of their mean size). On those molecules ωB97M-V (7%) and CCSD(T) (5%) met our marks. The highest step of one atom's removal didn't predict the measured activation energies of eight whole etches of Si and SiO₂, and missed our mark. Three of those, all by halogens or their atoms, had a stage for which no path to a stable product was found, and the other five were off by 0.8 eV on average (about 80%). These checks, and any counts of repeated searches, are from calculations in our DFT code, another code. The quickest 26 of 28 steps that were searched afresh in both codes had the same sort of outcome, though in one a search found only a part of the path. Their r²SCAN+rVV10 barriers and other energies differed by a mean 0.018 eV (under 2%), and by at most 0.05 eV but for two reaction energies (0.13 and 0.28 eV), whose searches probably found different products. The other 2 weren't compared. RPBE has no dispersion term, so can put a state that dispersion binds, as it does a large adsorbed molecule, far too high. The methods' agreement is therefore also counted without it. A value “on a cluster” is a hybrid's on the slab, corrected to the named method on a cluster that is cut from it, and so isn't independent of that hybrid's."], "members": [{"member": "H₂O", "note": "The bond may stay as a dative one, so this is an addition across it.", "r²SCAN+rVV10": -1.62, "CCSD(T) on a cluster": -1.38, "HSE06-D3(BJ)": -1.42, "rev-vdW-DF2": -1.43, "RPBE": -0.7, "ωB97M-V on a cluster": -1.43}, {"member": "none", "note": "The bond may stay as a dative one, so this is an addition across it.", "r²SCAN+rVV10": -0.68, "CCSD(T) on a cluster": -0.61, "HSE06-D3(BJ)": -0.61, "rev-vdW-DF2": -0.62, "RPBE": -0.34, "ωB97M-V on a cluster": -0.61}], "agreement": {"margin": 0.03, "all methods but CCSD(T) on a cluster and RPBE and ωB97M-V on a cluster": {"on_each_member's_sign": {"agree": 2, "disagree": 0}, "on_each_pair's_order": {"agree": 1, "disagree": 0}}, "all methods": {"on_each_member's_sign": {"agree": 2, "disagree": 0}, "on_each_pair's_order": {"agree": 1, "disagree": 0}}, "HSE06-D3(BJ) against r²SCAN+rVV10": {"on_each_member's_sign": {"agree": 2, "disagree": 0}, "on_each_pair's_order": {"agree": 1, "disagree": 0}, "mean_difference": 0.135, "mean_absolute_difference_as_percent_of_the_mean_size": 11.7, "mean_absolute_difference_in_changes_between_members_as_percent_of_their_mean_size": 13.8}, "rev-vdW-DF2 against r²SCAN+rVV10": {"on_each_member's_sign": {"agree": 2, "disagree": 0}, "on_each_pair's_order": {"agree": 1, "disagree": 0}, "mean_difference": 0.125, "mean_absolute_difference_as_percent_of_the_mean_size": 10.9, "mean_absolute_difference_in_changes_between_members_as_percent_of_their_mean_size": 13.8}, "CCSD(T) on a cluster against r²SCAN+rVV10": {"on_each_member's_sign": {"agree": 2, "disagree": 0}, "on_each_pair's_order": {"agree": 1, "disagree": 0}, "mean_difference": 0.155, "mean_absolute_difference_as_percent_of_the_mean_size": 13.5, "mean_absolute_difference_in_changes_between_members_as_percent_of_their_mean_size": 18.1}, "RPBE against r²SCAN+rVV10": {"on_each_member's_sign": {"agree": 2, "disagree": 0}, "on_each_pair's_order": {"agree": 1, "disagree": 0}, "mean_difference": 0.63, "mean_absolute_difference_as_percent_of_the_mean_size": 54.8, "mean_absolute_difference_in_changes_between_members_as_percent_of_their_mean_size": 61.7}, "ωB97M-V on a cluster against r²SCAN+rVV10": {"on_each_member's_sign": {"agree": 2, "disagree": 0}, "on_each_pair's_order": {"agree": 1, "disagree": 0}, "mean_difference": 0.13, "mean_absolute_difference_as_percent_of_the_mean_size": 11.3, "mean_absolute_difference_in_changes_between_members_as_percent_of_their_mean_size": 12.8}}}, {"quantity": "the reaction energy, in eV", "methods_and_checks": ["Plane-wave PAW DFT on slabs in VASP 6.6.1, with no zero-point terms. A learned potential proposed the structures, r²SCAN+rVV10 converged them, and any other method is a single point on those. Where 17 saddles from the same search were set against experiments, mostly for small molecules on silicon and metals, r²SCAN+rVV10's energy from the gas was off by 0.38 eV on average (70% of their mean size), and too low in 16. Against seven measured activation energies of eliminations from silanes, halodisilanes and germanes in the gas, r²SCAN+rVV10 with zero-point terms was off by 0.18 eV on average (8%), and missed our mark on the changes between like reactions (0.28 eV off, or about 100% of their mean size). On those molecules ωB97M-V (7%) and CCSD(T) (5%) met our marks. The highest step of one atom's removal didn't predict the measured activation energies of eight whole etches of Si and SiO₂, and missed our mark. Three of those, all by halogens or their atoms, had a stage for which no path to a stable product was found, and the other five were off by 0.8 eV on average (about 80%). These checks, and any counts of repeated searches, are from calculations in our DFT code, another code. The quickest 26 of 28 steps that were searched afresh in both codes had the same sort of outcome, though in one a search found only a part of the path. Their r²SCAN+rVV10 barriers and other energies differed by a mean 0.018 eV (under 2%), and by at most 0.05 eV but for two reaction energies (0.13 and 0.28 eV), whose searches probably found different products. The other 2 weren't compared. RPBE has no dispersion term, so can put a state that dispersion binds, as it does a large adsorbed molecule, far too high. The methods' agreement is therefore also counted without it. A value “on a cluster” is a hybrid's on the slab, corrected to the named method on a cluster that is cut from it, and so isn't independent of that hybrid's. A relay comes back unchanged, so it can't change this energy. Any differences here only show which forms of the surface and the product each case's search found."], "members": [{"member": "H₂O", "note": "The bond may stay as a dative one, so this is an addition across it. It's to the lowest product found, which is at another bond or site than the path. The path's own is -0.73 eV in r²SCAN+rVV10.", "r²SCAN+rVV10": -1.0, "HSE06-D3(BJ)": -0.81, "rev-vdW-DF2": -0.86, "RPBE": -0.5}, {"member": "none", "note": "The bond may stay as a dative one, so this is an addition across it. It's to the lowest product found, which is at another bond or site than the path. The path's own is -0.62 eV in r²SCAN+rVV10.", "r²SCAN+rVV10": -1.0, "HSE06-D3(BJ)": -0.82, "rev-vdW-DF2": -0.86, "RPBE": -0.5}], "agreement": {"margin": 0.03, "all methods but RPBE": {"on_each_member's_sign": {"agree": 2, "disagree": 0}, "on_each_pair's_order": {"agree": 0, "disagree": 0, "too_close_to_tell": 1}}, "all methods": {"on_each_member's_sign": {"agree": 2, "disagree": 0}, "on_each_pair's_order": {"agree": 0, "disagree": 0, "too_close_to_tell": 1}}, "HSE06-D3(BJ) against r²SCAN+rVV10": {"on_each_member's_sign": {"agree": 2, "disagree": 0}, "on_each_pair's_order": {"agree": 0, "disagree": 0, "too_close_to_tell": 1}, "mean_difference": 0.185, "mean_absolute_difference_as_percent_of_the_mean_size": 18.5, "mean_absolute_difference_in_changes_between_members_as_percent_of_their_mean_size": null}, "rev-vdW-DF2 against r²SCAN+rVV10": {"on_each_member's_sign": {"agree": 2, "disagree": 0}, "on_each_pair's_order": {"agree": 0, "disagree": 0, "too_close_to_tell": 1}, "mean_difference": 0.14, "mean_absolute_difference_as_percent_of_the_mean_size": 14.0, "mean_absolute_difference_in_changes_between_members_as_percent_of_their_mean_size": null}, "RPBE against r²SCAN+rVV10": {"on_each_member's_sign": {"agree": 2, "disagree": 0}, "on_each_pair's_order": {"agree": 0, "disagree": 0, "too_close_to_tell": 1}, "mean_difference": 0.5, "mean_absolute_difference_as_percent_of_the_mean_size": 50.0, "mean_absolute_difference_in_changes_between_members_as_percent_of_their_mean_size": null}}}]}